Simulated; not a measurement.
{"material": "A free film of polar orthorhombic (Pca2₁) HfO2 with (100) faces, 6 layers of cations thick, at +3% biaxial strain, bare", "series": ["A free film of polar orthorhombic (Pca2₁) HfO2 with (100) faces, 6 layers of cations thick, bare. What changes is the strain.", "A free film of HfO2 with faces that come from the fluorite cube's {100}, 6 layers of cations thick, at +3% biaxial strain, bare. What changes is the phase and its face."], "method": "Plane-wave PAW DFT in VASP 6.6.1, with static nuclei and a 600 eV cutoff, on a neutral periodic film of Hf12O24 with 14 Å of vacuum and a dipole correction. It was cut from the crystal's r²SCAN+rVV10 structure (indexed on a cell of 5.225, 5.015 and 5.038 Å at 90.0°, 90.0° and 90.0°), with a face of 5.165 × 5.189 Å at 90.0°. Energies are on a 2×2 k-mesh that is shifted off Γ. Levels are on a 2×2 one with Γ, which can miss a band's edge, and so are HSE06's energies, as differences from r²SCAN+rVV10's. One-shot HSE06 is HSE06's energy and levels on r²SCAN+rVV10's orbitals, without self-consistency. There is no vibrational energy, substrate or electrode. The learned potential PET-MAD, with an electrostatic term of ours, relaxed 162 arrangements of a face on 1 cut between the layers of cations, with the inside held, and then 39 whole films. It also relaxed 20 starts made from the forms that like films take at another thickness or strain, in a smaller cell or in a like compound. With steps from PET-MAD, r²SCAN+rVV10 relaxed 4 structures, and this is the lowest that keeps the phase. The others ended -0.83, +0.90 and +1.03 eV from it. One that only DFT keeps may have little or no barrier against leaving its phase. No larger cell was searched, and no other phase unless this film or a like one fell into it. Every atom was free, with no symmetry. The other functionals' values are single points on that structure and on its crystal's. By our own marks, a film keeps its phase if at most a twentieth of its middle layers' bonds break, as few are new, and as vectors they lie within 0.35 Å of the crystal's on average. A bond that moves by over 1.2 Å counts as broken.", "known_errors": ["r²SCAN+rVV10's bare surface energies, as means over Wulff shapes, against 17 measured on oxides, nearly all by calorimetry on powders: 28% off on average (our mark is 25%), and 7 are too large in size; the changes between them are 79% off (mark 50%), and 37 of 49 go the right way. This missed our marks. The measurements disagree too: monoclinic ZrO2 has 3.45 J/m² by its heat of solution (Radha et al., 2009), and 1.93 by that of adsorbing water (Drazin and Castro, 2015).", "r²SCAN+rVV10's shifts of the outer atoms, against 18 from diffraction on TiO2, Al2O3, MgO and ZnO: 64% off on average (our mark is 40%), and 12 are too large in size; 16 of 18 have the right sign. This missed our marks.", "The crystals' ionisation energies in HSE06, one-shot or self-consistent, against 9 from photoemission on oxides and GaN: 7% off on average (our mark is 10%), and 3 are too large in size; the changes between them are 71% off (mark 50%), and 24 of 27 go the right way. This missed our marks.", "A search with twice the effort, from another seed, found a lower form, by over 0.02 J/m², in 0 of 40 bare films that keep their phase. The largest gain was 0.00 J/m², or 0% of their mean surface energy.", "The records give the forms so found, but a film with no such start may have missed as much.", "In PBEsol, Quantum ESPRESSO's energies for each area differ from VASP's by 1.1% on average, in 82 of our bare films.", "On average over the 348 of our bare HfO2 films that had both, one-shot HSE06 differs from self-consistent HSE06 by 0.3% in the energy for each area, +0.05 eV (+0.6%) in the ionisation energy and +0.13 eV (+2.5%) in the gap.", "Another code, our DFT code, with its own PAW files, puts the polar, antipolar and tetragonal crystals' r²SCAN+rVV10 energies over the monoclinic's within 2.1 meV per cation of VASP's, and within 3.5%."], "doubts": ["Some of these results are doubtful; see the notes after them."], "thickness_at_the_crystal's_density_nm": 1.54, "r²SCAN+rVV10_phase": "Of the 42 bonds that its middle has as cut, it has broken 0, and it has made 0 new. As vectors they lie 0.23 Å from the crystal's. The coordination there is 6.1. So it keeps its phase. It is only metastable, as another film that was found lies 0.83 eV a cell (69 meV per cation) lower in r²SCAN+rVV10, at the same lattice. Of the 42 bonds that that one's middle has as cut, it has broken 3, and it has made 3 new. As vectors they lie 0.62 Å from the crystal's. The coordination there is 6.6. So it has left its phase, as it was cut. Of the compound's crystals that we calculated, each turned and strained to fit, the nearest to its middle is monoclinic (P2₁/c), with the atoms a root-mean-square 0.11 Å off, and the next is non-polar orthorhombic (Pbcn), at 0.36 Å.", "energies": {"about": "The film's energy over that of its crystal under the same strain, for the area of its two faces, so it's their mean.", "surface_energy_J_per_m2": {"r²SCAN+rVV10": 1.865, "r²SCAN": 1.569, "PBEsol": 1.494, "LDA": 1.746, "one-shot HSE06": 1.343, "HSE06": 1.335, "spread_as_percent_of_the_main_value": 28}, "the_compound's_usual_phase": "monoclinic (P2₁/c)", "the_film's_energy_over_that_phase's_crystal_meV_per_cation": {"r²SCAN+rVV10": 651.1, "r²SCAN": 572.0, "PBEsol": 556.5, "LDA": 658.9, "one-shot HSE06": 528.8, "HSE06": 527.1}, "its_own_crystal's_part_of_that_meV_per_cation": {"r²SCAN+rVV10": 131.0, "r²SCAN": 134.6, "PBEsol": 140.1, "LDA": 172.0, "one-shot HSE06": 154.3, "HSE06": 154.8}}, "r²SCAN+rVV10_stress": {"about": "The film's stress beyond its crystal's, as the mean of its two faces. It's positive where a face would shrink, and x is along the cell's first axis.", "surface_stress_N_per_m": {"xx": -3.46, "yy": -3.93, "xy": -3.85}, "the_crystal's_own_GPa": {"xx": 13.59, "yy": 14.01, "xy": 0.01}}, "r²SCAN+rVV10_polarisation": {"cations'_mean_shift_against_the_anions_along_x_y_and_the_normal_A": {"in_the_crystal": [0.0, -0.272, 0.0], "in_the_film's_middle": [0.028, -0.173, 0.0]}, "about_that_shift": "The film's is the crystal's, plus the mean change in each middle cation's offset from the centre of the 8 anions that are its nearest in the unstrained crystal.", "that_shift_in_the_middle_along_the_crystal's_as_percent_of_it": 64}, "levels_eV": {"the_top's_vacuum_over_the_bottom's": {"r²SCAN+rVV10": 0.0, "r²SCAN": 0.0, "PBEsol": 0.0, "LDA": 0.0, "HSE06": 0.0}, "about_the_edges": "Against the vacuum beside each face. The film's own edges are its last filled and first empty levels, wherever in the film they lie. The crystal's edges are those of the bulk, placed by the mean potential at the middle layers' cations, so they leave out surface states and confinement.", "the_film's_own_edges": {"r²SCAN+rVV10": {"top": {"ionisation_energy": 7.42, "electron_affinity": 2.98}, "bottom": {"ionisation_energy": 7.41, "electron_affinity": 2.98}, "gap": 4.44}, "one-shot HSE06": {"top": {"ionisation_energy": 8.19, "electron_affinity": 2.46}, "bottom": {"ionisation_energy": 8.19, "electron_affinity": 2.46}, "gap": 5.73}, "HSE06": {"top": {"ionisation_energy": 8.13, "electron_affinity": 2.55}, "bottom": {"ionisation_energy": 8.13, "electron_affinity": 2.55}, "gap": 5.58}}, "the_crystal's_edges": {"r²SCAN+rVV10": {"top": {"ionisation_energy": 7.74, "electron_affinity": 3.05}, "bottom": {"ionisation_energy": 7.74, "electron_affinity": 3.05}, "gap": 4.69}, "one-shot HSE06": {"top": {"ionisation_energy": 8.47, "electron_affinity": 2.54}, "bottom": {"ionisation_energy": 8.47, "electron_affinity": 2.54}, "gap": 5.94}, "HSE06": {"top": {"ionisation_energy": 8.47, "electron_affinity": 2.63}, "bottom": {"ionisation_energy": 8.47, "electron_affinity": 2.63}, "gap": 5.84}}}, "r²SCAN+rVV10_structure": {"about": "Coordinations are Hoppe's effective ones, with their weighted bond lengths. An anion's charge is Bader's, with its hydrogens'. A face's anions are those down to 1.2 Å under its outer layer of cations.", "space_group_within_0.05_A": "Pc", "its_cut_leaves_two_like_faces": true, "the_crystal": {"coordination": 6.8, "bond_A": 2.157, "bader_charge_e": 2.67, "anions": ["4 O on 3 cations at 2.12 Å, -1.33 e", "4 O on 4 cations at 2.20 Å, -1.35 e"]}, "layers_of_cations_from_the_top": {"coordination": [4.9, 5.9, 6.1, 6.1, 5.9, 4.9], "bond_A": [2.039, 2.1, 2.131, 2.131, 2.1, 2.039], "bader_charge_e": [2.59, 2.64, 2.67, 2.67, 2.64, 2.59]}, "spacings_between_them_A": [2.723, 2.578, 2.598, 2.578, 2.724], "their_changes_from_the_crystal's_percent": [6.4, 0.7, 1.5, 0.7, 6.4], "each_face's_anions_and_any_foreign_ones_inside": {"top": ["2 O on 2 cations at 2.02 Å, -1.28 e", "2 O on 3 cations at 2.08 Å, -1.31 e"], "bottom": ["2 O on 2 cations at 2.02 Å, -1.28 e", "2 O on 3 cations at 2.08 Å, -1.31 e"]}, "cell_A": [[5.165, 0.0, 0.0], [0.0, 5.189, 0.0], [0.0, 0.0, 29.0]], "fractional_positions": {"O": "0.6195 0.8888 0.7589; 0.1140 0.3974 0.7549; 0.5831 0.4154 0.6993; 0.0912 0.9300 0.6987; 0.5419 0.9655 0.6667; 0.0081 0.5083 0.6609; 0.0333 0.0826 0.6060; 0.5003 0.5207 0.6004; 0.5070 0.0284 0.5804; 0.0244 0.5947 0.5724; 0.9356 0.1094 0.5177; 0.4618 0.5328 0.5087; 0.4618 0.0328 0.4913; 0.9356 0.6094 0.4823; 0.0244 0.0947 0.4276; 0.5071 0.5285 0.4197; 0.5004 0.0208 0.3997; 0.0334 0.5826 0.3940; 0.0082 0.0084 0.3391; 0.5420 0.4656 0.3333; 0.0914 0.4300 0.3013; 0.5833 0.9155 0.3007; 0.1141 0.8974 0.2451; 0.6196 0.3888 0.2411", "Hf": "0.3769 0.1299 0.7292; 0.8715 0.6414 0.7260; 0.7257 0.2661 0.6354; 0.2383 0.7841 0.6320; 0.2465 0.2801 0.5495; 0.7295 0.7811 0.5400; 0.7295 0.2811 0.4600; 0.2465 0.7801 0.4505; 0.2384 0.2842 0.3680; 0.7259 0.7663 0.3646; 0.8717 0.1414 0.2740; 0.3771 0.6299 0.2708"}}, "notes_on_the_results": {"doubts": ["Any faces with which it leaves its phase are passed over, so its faces needn't be those that it has at other thicknesses.", "The lowest form with which it passes our marks differs from those of the like films of Hf0.5Zr0.5O2 and ZrO2.", "No barrier towards the lower film was calculated, so this one may only rest on a shoulder on the way there."]}, "run_times": ["a crystal's r²SCAN+rVV10 relaxation in VASP, with steps from PET-MAD, 6 runs (12 atoms): 264 to 519 s each on 8 vCPUs (AMD EPYC).", "a crystal's r²SCAN+rVV10 relaxation in VASP, with steps from PET-MAD, 4 runs (12 to 24 atoms): 257 to 482 s each on 16 vCPUs (AMD EPYC, Intel Xeon).", "a search of the faces with the learned potential PET-MAD, 2 runs (36 atoms): 182 to 412 s each on 16 vCPUs (AMD EPYC).", "a film's r²SCAN+rVV10 relaxation in VASP, with steps from PET-MAD, 4 runs (36 atoms): 507 to 1,056 s each on 16 vCPUs (AMD EPYC, Intel Xeon).", "relaxations with the learned potential PET-MAD, 2 runs (36 atoms): 66 s each on 8 vCPUs (AMD EPYC, Intel Xeon).", "a film's single points in VASP, in r²SCAN+rVV10, r²SCAN, PBEsol and the LDA, with Bader's charges by critic2 (36 atoms): 518 s on 16 vCPUs (AMD EPYC).", "a film's one-shot HSE06 single point in VASP, after one in r²SCAN+rVV10 (36 atoms): 394 s on 16 vCPUs (AMD EPYC).", "a film's HSE06 single point in VASP, after one in r²SCAN+rVV10 (36 atoms): 1,867 s on 32 vCPUs (AMD EPYC).", "a crystal's single points in VASP, in r²SCAN+rVV10, r²SCAN, PBEsol and the LDA, with Bader's charges by critic2, 3 runs (12 atoms): 174 to 257 s each on 8 vCPUs (AMD EPYC).", "a crystal's one-shot HSE06 single point in VASP, after one in r²SCAN+rVV10, 4 runs (12 atoms): 95 to 135 s each on 8 vCPUs (AMD EPYC).", "a crystal's HSE06 single point in VASP, after one in r²SCAN+rVV10, 2 runs (12 atoms): 544 to 603 s each on 16 vCPUs (AMD EPYC).", "a crystal's HSE06 single point in VASP, after one in r²SCAN+rVV10, 2 runs (12 atoms): 583 to 599 s each on 32 vCPUs (AMD EPYC).", "a crystal's single points in VASP, in r²SCAN+rVV10, r²SCAN, PBEsol and the LDA, with Bader's charges by critic2 (12 atoms): 176 s on 16 vCPUs (AMD EPYC)."]}